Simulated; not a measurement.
{"formula": "GaP", "space_group": "F-43m", "property": "point defect", "of": {"defect": "interstitial P"}, "method": {"name": "r²SCAN supercell at one k-point, searched from several starting structures in PBEsol, corrected for its size, and set against HSE06's band edges, with the energies of the states that are stable or nearly so from a larger supercell of 128 atoms", "program": "VASP 6.6.1, with our DFT code for the band edges and the permittivity, and pydefect 0.10.1 for the correction", "known_error": "This sort of defect wasn't checked systematically, but donors' levels deeper than 0.1 eV were 0.4 eV from measured ones on average, and anion vacancies' 0.6 eV; formation energies were 0.5 eV off for Schottky and Frenkel pairs, nearly all in halides, and a like calculation of neutral oxygen vacancies was 0.8 eV off; those tests had no larger supercell."}, "notes": ["The remaining notes are on the crystal's structure and ground state.", "The gap in r²SCAN is typically 20 to 30% too narrow, by our tests."], "caution": "Some of these results are doubtful; see the notes after them.", "structure": {"cell": {"a": 5.452}, "sites": [["Ga", "4a", 0, 0, 0], ["P", "4c", 0.25, 0.25, 0.25]], "relaxed_in": "r²SCAN", "starting_structure": "a measured one from the Crystallography Open Database"}, "values": {"host_band_gap_eV": 2.27, "stable_charges": [3, 2, 1, 0, -1], "transition_levels": [{"charges": "+3/+2", "above_valence_band_eV": 0.03, "below_conduction_band_eV": 2.24}, {"charges": "+2/+1", "above_valence_band_eV": 0.09, "below_conduction_band_eV": 2.18}, {"charges": "+1/0", "above_valence_band_eV": 0.66, "below_conduction_band_eV": 1.61}, {"charges": "0/-1", "above_valence_band_eV": 1.34, "below_conduction_band_eV": 0.93}], "formation_energy_with_fermi_level_at_valence_band_top_eV": {"+3": 3.11, "+2": 3.14, "+1": 3.23, "0": 3.88, "-1": 5.22, "-2": 7.93}, "formation_energy_with_fermi_level_in_mid_gap_eV": 3.88, "growth_for_these_energies": {"favours_the_defect": "most", "chemical_potentials_from_elements_at_0_K_eV": {"P": 0.0}, "in_equilibrium_with": ["elemental P"]}, "opposite_growth": {"chemical_potentials_from_elements_at_0_K_eV": {"P": -1.05}, "in_equilibrium_with": ["elemental Ga"], "adds_to_formation_energy_eV": 1.05}, "unpaired_electrons": {"+3": 0, "+2": 1, "+1": 0, "0": 1, "-1": 0}, "capture_of_a_carrier": {"charge_before": -1, "captures": "hole", "zero_phonon_line_eV": 1.34, "relaxation_energy_eV": 0.29, "mean_phonon_energy_meV": 30, "huang_rhys_factor": 9.9, "classical_barrier_to_nonradiative_capture_eV": 0.93, "emission_peak_if_radiative_eV": 1.04, "emission_width_at_300_K_eV": 0.31}}, "ground_state": {"method": "r²SCAN", "program": "our DFT code", "energy_above_hull_meV_per_atom": 0, "magnetic_order": "none"}, "notes_on_the_results": {"notes": ["Charges from +3 to −3 were calculated, in a supercell of 54 atoms whose images lie 11.6 Å apart. There, at one mean-value k-point, away from Γ, VASP relaxed 27 defect structures with PBEsol, and then, with r²SCAN, the best at each charge that the defect held. A relaxation stops, often at its first step in the second functional, once it is predicted to gain under 4 meV more in the first or 8 meV in the second, and that gain is counted. One that runs out of steps may have up to 50 meV left. The size correction (after Kumagai and Oba) uses a static permittivity of 11.4.", "Aligned by the mean electrostatic potential, HSE06's valence-band top lies 0.25 eV below r²SCAN's, and its conduction-band bottom 0.16 eV above r²SCAN's, whose gap is 1.85 eV with the supercell's settings. Unless it is said below, a deep level stays put while those edges move, so its depth changes by that edge's shift.", "With r²SCAN, VASP also relaxed the states that are stable or nearly so in a larger supercell, of 128 atoms whose images lie 15.4 Å apart, and corrected them likewise. That changed their energies by +0.06 eV at +3, +0.16 eV at +2, +0.14 eV at +1, +0.09 eV at 0, +0.15 eV at 0 with the hole trapped and +0.05 eV at −1. The results include those changes, while the structures, the relaxation that follows a capture and any other state's energy are the first cell's. Counting from the valence-band top, the first cell alone gave (+2/+1) at 0.10 eV; (+1/0) unsettled at 0.70 eV; (0/−1) at 1.39 eV.", "At a charge of −1, it has 3 Ga at 2.20 to 2.46 Å and 1 P at 2.32 Å, and one P atom has moved 1.2 Å away from it. At a charge of 0, with one unpaired electron and 65% of the atoms' spin on two P, it has 1 P at 2.18 Å and 3 Ga at 2.24 to 2.53 Å, and one P atom has moved 1.2 Å away from it. At a charge of +1, it has 3 P at 2.26 Å and 3 Ga at 2.52 Å. At a charge of +2, with one unpaired electron and 50% of the atoms' spin on one P, it has 3 P at 2.24 to 2.27 Å and 3 Ga at 2.64 Å. At a charge of +3, it has 4 P at 2.31 Å.", "At a charge of −1 the defect can capture a hole from the valence-band top, which frees 1.34 eV. The atoms then move, by 2.0 amu^½ Å in mass-weighted distance, and give 0.29 eV to phonons, so the emission peaks at 1.04 eV. Of that relaxation, 0.04 eV is the correction for the cell's size, mostly for the ions' polarisation beyond it. The motion and its forces are only those within the cell. By the forces that set off that motion, the phonons' mean energy is 30 meV, and so the Huang–Rhys factor is 9.9. That makes the band 0.22 eV wide at half its height in the cold, and 0.31 eV at 300 K. The two states' parabolas cross 0.93 eV up, which is the classical barrier to capture without light. Any error in HSE06's gap passes into these energies. Stiff modes rule the phonons' mean energy, so the Huang–Rhys factor is a lower bound. In our tests in GaN, this method's emission peaks were 0.15 to 0.9 eV too low.", "That near the valence-band top, and at so high a charge, (+3/+2) and (+2/+1) may not lie in the gap at all, given the error of the correction for the cell's size.", "With the Fermi level at the valence-band top, the formation energy is 12.15 eV at a charge of −3. By these runs that charge is never stable, and in a larger cell the defect may not keep it.", "The size correction reaches 1.8 eV in the first supercell, so the energy at a charge of +3 is less sure. The level (+3/+2) lies inside r²SCAN's own valence band, and would leave the gap if it moved with that edge to HSE06's. The level (+2/+1) lies inside r²SCAN's own valence band, and would leave the gap if it moved with that edge to HSE06's. The charge +2 is stable by only 0.03 eV, which is within this method's error, so it may not be stable at all. Each charge's spin was chosen in PBEsol, at a k-point that splits degenerate levels, so a higher one may be the true one. Only the nearest neighbours are listed, so longer bonds may be left out."]}, "run_times": {"this_property": ["Our DFT code, r²SCAN single point (2 atoms, 6×6×6 k-mesh): 5 s on 4 vCPUs (Intel Xeon).", "Our DFT code, HSE06 single point with band energies (2 atoms, 6×6×6 k-mesh, bands at 2 k-points): 8 s on 16 vCPUs (AMD EPYC).", "Our DFT code, r²SCAN single point with band energies (2 atoms, 432 k-points, bands at 4 k-points): 2 s on 4 vCPUs (AMD EPYC 9R45).", "Our DFT code, r²SCAN DFPT Γ-point phonons, permittivity and Born charges with their ground state (2 atoms, 7×7×7 k-mesh, 12×12×12 k-mesh for the density and further k-points of its own for the field's response): 9 s on 4 vCPUs (Intel Xeon 6975P-C).", "pydefect, finite-size charge corrections, 43 runs: 2 to 3 s each on 4 vCPUs, summing to 99 s.", "Its runs, timed or not, include those on the perfect crystal, and any on an element, but not those behind its hull of competing phases."]}}